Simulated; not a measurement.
{"material": "rutile TiO₂ with 1 Bi for Ti and 1 interstitial H in 16 formula units, in the lowest arrangement found, stress-free", "wanted": "its energy against competing phases", "series": ["rutile TiO₂ with 1 M for Ti and 1 interstitial H in 16 formula units, in the lowest arrangement found, stress-free: M changes", "rutile TiO₂ with n times 1 Bi for Ti and 1 interstitial H, in the lowest arrangement found, stress-free: the share changes", "rutile TiO₂ with 1 Bi for Ti in 16 formula units, made neutral, in the lowest arrangement found, stress-free: what makes it neutral changes"], "method": "Plane-wave PAW DFT in VASP 6.6.1 (a patched build, r10), at 0 K and without spin, in a neutral periodic cell, Ti₁₅BiHO₃₂. It has a cutoff of 600 eV, mostly the GW potentials, a correction for Pulay stress, and 8 k-points, moved a quarter of a step off Γ. The learned potential PET-MAD relaxed all 10 distinct arrangements of the added and missing atoms. It then searched for distortions from 214 shaken starts, and PBEsol relaxed its lowest 6 minima and went on from the lowest. The arrangements had two searches, of which the second and longer favoured symmetric ones, and replaced the first only if PBEsol put it 3 meV per formula unit lower. Each functional relaxed the atoms and the lattice itself, and went on downhill wherever a vibration at Γ was unstable, alone or with a strain, whose stiffness was taken from the learned potential. So only distortions with this cell's period were tried. Each other phase has its own search and relaxations, in a cell and on a k-mesh of its own. HSE06's energies are for the r²SCAN+rVV10 structures, as PBEsol's on a fine k-mesh plus the hybrid's change from it on a coarse one.", "definitions": "A formula unit is that of the undoped host, TiO₂, with its share of any added or missing atoms. Energies have no zero-point or thermal part, and no surfaces. A cell's framework is the bonds of the cations on Ti's sites, up to 1.3 times each one's mean length. The cell counts as its phase while it keeps most of the ideal framework's bonds, gains few others, and keeps roughly its shape, so it may be tilted, distorted, or rebuilt around a dopant. Coordinations are Hoppe's effective ones.", "known_errors": ["Against measurements, where the first method is judged by marks that were set beforehand.", "The enthalpy from undoped rutile to anatase, brookite and α-PbO₂-type TiO₂, in r²SCAN+rVV10, PBEsol, the LDA and HSE06: 3 changes are off by 169%, 287%, 240% and 305% of their mean size (mark 50%); the sign is right in 0, 0, 0 and 0 of 3 (mark 100%). That misses.", "Every method here puts undoped anatase, brookite and α-PbO₂-type TiO₂ below rutile, though all three are measured to lie above it.", "In four cases, finer k-meshes moved these energies by up to 1.5 meV per formula unit (6% of that difference), and HSE06's by up to 4 meV (1% of that one).", "A doped cell is one arrangement, and not an average over them. So the arrangement, and the cell's shape, can decide the sign of a change, and of a trend with the share.", "The learned potential slightly favours polar forms. Of the first 135 cells that were searched again from another seed, two ended lower, by 1 and 4 meV per formula unit. "], "the anatase phase's energy over the rutile one's, in meV per formula unit": {"r²SCAN+rVV10": 18.3, "PBEsol": -40.0, "LDA": -8.2, "HSE06": -76.2, "methods_agree_on_the_sign": "no"}, "changes": {"from": "rutile TiO₂, stress-free", "the anatase phase's energy over the rutile one's, in meV per formula unit": {"r²SCAN+rVV10": 22.6, "PBEsol": 22.8, "LDA": 26.4, "HSE06": 15.1, "methods_agree_on_the_sign": "yes"}}, "each_phase_in_r²SCAN+rVV10": {"rutile": {"space_group": "P1", "a_b_c_A": [4.596, 4.675, 2.998], "volume_per_formula_unit_A3": 32.21, "mean_bond_A_and_coordination": {"Ti": [1.953, 5.8], "Bi": [2.248, 6.0], "H": [0.979, 1.0]}, "framework's_bonds": {"ideal": 96, "lost": 0, "new": 0}, "largest_shift_from_an_ideal_site_A": 0.39, "HSE06_gap_eV": 2.51}, "anatase": {"space_group": "Pm", "a_b_c_A": [3.778, 3.802, 9.887], "volume_per_formula_unit_A3": 35.5, "mean_bond_A_and_coordination": {"Ti": [1.941, 5.7], "Bi": [2.267, 5.8], "H": [0.972, 1.0]}, "framework's_bonds": {"ideal": 96, "lost": 2, "new": 0}, "largest_shift_from_an_ideal_site_A": 0.61, "HSE06_gap_eV": 2.49}}, "run_times": ["a search with the learned potential PET-MAD, 2 runs (49 atoms): 261 to 540 s each on 16 vCPUs (AMD EPYC, Intel Xeon).", "a search with the learned potential PET-MAD, 2 runs (49 atoms): 377 to 624 s each on 32 vCPUs (AMD EPYC, Intel Xeon).", "PBEsol relaxation in VASP, 22 runs (49 atoms): 358 to 1,481 s each on 32 vCPUs (AMD EPYC, Intel Xeon).", "PBEsol forces on displaced atoms in VASP, 32 runs (49 atoms): 1,608 to 3,134 s each on 32 vCPUs (AMD EPYC, Intel Xeon).", "r²SCAN+rVV10 relaxation in VASP, 6 runs (49 atoms): 947 to 2,742 s each on 32 vCPUs (AMD EPYC, Intel Xeon).", "PBEsol permittivity and Born charges by perturbation theory in VASP, 3 runs (49 atoms): 3,037 to 5,928 s each on 32 vCPUs (AMD EPYC, Intel Xeon).", "r²SCAN+rVV10 forces on displaced atoms in VASP, 19 runs (49 atoms): 1,050 to 2,207 s each on 32 vCPUs (AMD EPYC, Intel Xeon).", "r²SCAN+rVV10 relaxation under constant forces in VASP, 7 runs (49 atoms): 2,457 to 3,377 s each on 32 vCPUs (AMD EPYC).", "r²SCAN+rVV10 levels on a fine mesh in VASP (49 atoms): 907 s on 32 vCPUs (Intel Xeon).", "PBEsol relaxation under constant forces in VASP, 5 runs (49 atoms): 1,220 to 1,627 s each on 32 vCPUs (AMD EPYC, Intel Xeon).", "PBEsol levels on a fine mesh in VASP, 3 runs (49 atoms): 825 to 1,251 s each on 32 vCPUs (AMD EPYC).", "LDA relaxation in VASP, 3 runs (49 atoms): 468 to 1,236 s each on 32 vCPUs (AMD EPYC, Intel Xeon).", "LDA forces on displaced atoms in VASP, 12 runs (49 atoms): 257 to 2,265 s each on 32 vCPUs (AMD EPYC, Intel Xeon).", "LDA permittivity and Born charges by perturbation theory in VASP (49 atoms): 3,970 s on 32 vCPUs (Intel Xeon).", "LDA relaxation under constant forces in VASP, 3 runs (49 atoms): 719 to 1,201 s each on 32 vCPUs (AMD EPYC, Intel Xeon).", "LDA levels on a fine mesh in VASP (49 atoms): 830 s on 32 vCPUs (AMD EPYC).", "HSE06 single point in VASP, 2 runs (49 atoms): 1,553 to 2,043 s each on 32 vCPUs (AMD EPYC).", "dielectric-dependent hybrid single point in VASP (49 atoms): 2,028 s on 32 vCPUs (AMD EPYC)."]}